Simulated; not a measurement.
{"formula": "PtGeSi", "space_group": "P2_1/c", "property": "optical response and colour of a metal", "method": {"name": "r²SCAN", "program": "dft", "known_error": "In our tests on 21 metals, its reflectance near 633 nm missed the measured one by 4 percentage points in the median, but by 19 to 28 in copper, TiN and AuAl₂, and in an earlier test by 38 in VN."}, "notes": ["The spectrum is that of independent particles, without local fields or spin–orbit coupling. The free electrons' damping isn't calculated, but taken as 0.1 eV. The transitions between bands are smeared by 0.1 eV, and their lifetimes, which would smooth peaks and dips, are left out.", "A reflectance is a flat surface's at normal incidence, and the colour is that of its mirror reflection in daylight. They and ε are means over polarisations. The film is free-standing and has that mean ε, and the sunlight is AM1.5G. The sphere is far smaller than the wavelength, and a value for a range is a mean over photon energy. The dip is the lowest clear local minimum from 390 to 750 nm, and its place is only rough.", "The lowest plasmon is taken as the first energy at which ε₁ rises through zero with an ε₂ under 2, or under 5 if that zero is sharp. The strongest peak of energy loss can lie far higher. Over 8 eV ε₁ often grazes zero, so the plasmon can be many eV wide, and another zero could have counted. Its energy hasn't been tested against measurement."], "structure": {"cell": {"a": 6.161, "b": 6.051, "c": 6.183, "beta": 113.25}, "sites": [["Pt", "4e", 0.2196, 0.0078, 0.2034], ["Ge", "4e", 0.3523, 0.6176, 0.1342], ["Si", "4e", 0.1565, 0.1293, 0.8152]], "relaxed_in": "r²SCAN", "starting_structure": "a calculated one from the Alexandria database"}, "values": {"unscreened_plasma_energy_of_free_electrons_eV": 5.02, "least_unscreened_plasma_energy_over_polarisations_eV": 3.86, "polarisation_of_plasmon_and_onset": "in the direction in which the crystal conducts best", "lowest_plasmon_eV": 18.11, "interband_onset_eV": null, "reflectance_percent": {"450 nm": 42, "550 nm": 42, "633 nm": 49, "650 nm": 51}, "permittivity_at_633_nm": {"ε1": -1.2, "ε2": 12}, "dip_in_reflectance": {"wavelength_nm": 470, "reflectance_percent": 41}, "interband_ε2": {"0.5 eV": 86, "0.75 eV": 50, "1 eV": 33, "1.25 eV": 20, "1.5 eV": 15, "2 eV": 11, "3 eV": 16, "5 eV": 10}, "plasmonic_quality_−ε1/ε2_at_633_nm": 0.1, "colour_CIELAB": {"L*": 72, "a*": 4, "b*": 2, "C*": 5}, "sunlight_absorbed_by_an_opaque_piece_percent": 41, "daylight_through_a_10_nm_film_percent": 36, "width_of_hyperbolic_range_eV": 0.0, "absorption_of_a_small_sphere_in_water_um2_per_um3": {"400 to 700 nm": 16, "700 to 1350 nm": 6.0}, "mean_interband_ε2_from_800_to_2500_nm": 37}, "ground_state": {"method": "r²SCAN", "program": "dft", "energy_above_hull_meV_per_atom": 92, "magnetic_order": "none"}, "notes_on_the_results": {"notes": ["The free electrons' plasma energy is 5.02 eV (6.2 along b, 4.7 at 17° from c and 3.9 at 40° from a). The plasmon is given for light polarised in the direction in which the crystal conducts best. That polarisation's ε₁ first rises through zero at 2.45 eV, but with an ε₂ of 9.5 that is too damped to count as a plasmon. The lowest zero that is sharp, or has little loss, is the plasmon at 18.11 eV.", "Up to 8 eV, the mean ε₂ of the transitions between bands has a local peak of 18 at 3.4 eV. For light polarised in the direction in which the crystal conducts best, the ε₂ of the transitions between bands is already over 1 at 0.3 eV, the lowest energy that is looked at, so no onset is given. A clear window, in which it stays under 1 just above the plasmon, is looked for only where the plasmon lies under 5 eV.", "At 633 nm, by axis, ε is −6.0 + 11i along b, −1.6 + 10i along c and 3.8 + 14i perpendicular to the bc plane. Depending on the polarisation, the reflectance runs from 43 to 58%, a contrast of 14 points by the unrounded values.", "The absorption of a small sphere of it in water has no strong, clear peak between 0.5 and 5 eV, but rises to 52 μm² per μm³ by 5 eV. The sphere's plasmon needs ε₁ near −3.5 and a small ε₂.", "From 1.46 eV to 2.44 eV, ε₁ is negative for one polarisation and positive for another, and that is the widest of several such stretches. But to count as hyperbolic it has to be larger in size than ε₂ in both, and no such range is 0.05 eV wide. Within that stretch it comes nearest at 2.10 eV, where ε is −4.7 + 11i along b and 5.7 + 14i perpendicular to the bc plane."]}, "run_times": {"this_property": ["r²SCAN single point with independent-particle optics (12 atoms, 7×7×7 k-mesh, 157 bands, k·p interpolation between the k-points): 47 s on 16 vCPUs (AMD EPYC)."]}}